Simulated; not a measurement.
{"what": "The passage of one Pt atom through monolayer 1H-WSe₂ with two neighbouring Se vacancies in the upper face.", "series": ["Metals through monolayer 1H-WSe₂ with two neighbouring Se vacancies in the upper face (the metal changes)", "Pt through openings in monolayer 1H-WSe₂ (the opening changes)"], "method": "Plane-wave PAW DFT in our DFT code, with a smooth cutoff about 570 eV, Gaussian smearing of 0.01 eV, a dipole correction and a search for lower electronic states at each minimum and top. Structures, and every value that names no other method, are from r²SCAN+rVV10 on Γ alone, at its own lattice constant. The values of HSE06+rVV10, rev-vdW-DF2, RPBE are single points at those structures, and not their own minima or saddles. HSE06's rVV10 has our DFT code's own fitted damping. RPBE has no dispersion. Each value under energies includes the change that r²SCAN+rVV10 gave on a Γ-centred 3×3 k-mesh. The periodic cell is neutral, with one guest, and the sheet free-standing, with no substrate, metal film or field. Energies are static, with no zero-point or thermal terms, and with collinear spin and no spin–orbit coupling.", "search": "The learned potential PET-MAD-S 1.6 proposed the structures: it dropped the atom on up to ten spots of each face (or of one, where they're alike) and put it at 16 random places in the sheet, all within 2.3 Å of the defect's middle, and relaxed 14 ways through, of which 3 had their minima relaxed in DFT. The minima and tops given here were then relaxed in r²SCAN+rVV10, with every atom free and the cell fixed, the tops by a climbing elastic band. The atom was also dropped into the widest channel in r²SCAN+rVV10 itself. The path is the lowest over all those hops, which may be joined through copies by symmetry. Hops that looked far lower than the highest weren't climbed. No path was tried on which the atom stays behind in place of one of the sheet's, so a lower route may exist.", "lab_check": "The barriers are unchecked, as we found no measured one for a metal's passage through a known opening. Against related measurements, mostly on supported sheets or bulk crystals, r²SCAN+rVV10 missed two of our marks. Taking a top under the free atom's energy plus 0.3 eV as passable, it gave 4 of 5 reported outcomes (3 of them inferred with DFT's help), but not the only one that was blocked, Au at bilayer silica. For K on graphene it gave a binding 46% (0.46 eV) stronger, and a height just over 7% lower, than those on graphite, against marks of 25% and 7%. It met our marks on 6 bond lengths in graphene's holes (1.2% off on average; 4 are EXAFS fits of N-doped carbon powders) and on adatoms' sites and magnetism (5 of 6 right, but not Co's site).", "known_errors": "The search can miss a lower path or minimum. A second one, with other random starts and twice the effort, moved 5 of 58 random cases' barriers by over 0.1 eV: one down by 0.4 eV (53%), and four up by 8 to 14%. Another learned potential led DFT to a barrier over 0.1 eV lower in 2 of 27 (by 4 to 5%), and to such a deeper minimum in 1 of 28 (by 7% of its binding). Cells about twice as large moved 10 barriers by 0.05 eV on average (1.5% of their mean, but 45% of the smallest), and their binding energies by up to 7%, though the cases that depend most on the k-mesh weren't among them. In 4 cases VASP, on the same structures, differed by up to 0.02 eV in the barrier (at most 8%) and up to 0.13 eV in the binding energy (29% of that one).", "definitions": "A minimum counts if the guest has pulled none of the sheet's atoms from its place and lies within 3.1 Å of the defect's axis, or else only where no other was found. A landing is the lowest such one that an atom dropped from that side relaxed into, which can lie within the sheet, or at which the proposed paths stopped at over 2.2 Å from the middle on that side, if the way from there has the same top. A barrier is the path's top over that landing, so it leaves out the energy to get away again afterwards. The binding energy is the free atom's and the empty sheet's, less that of the deepest minimum that counts, which needn't lie on the path. A height is over the sheet's middle plane, as that lies about the atom. The solid metal is fcc Pt.", "empty_sheet": {"cell": "W27Se52", "unstrained_lattice_constant_A": 3.299, "faces_are_alike": false, "widest_straight_channel_radius_to_the_nuclei_A": 1.67, "cell_moment_muB": {"r²SCAN+rVV10": 0.0, "HSE06+rVV10": 0.0, "rev-vdW-DF2": 0.0, "RPBE": 0.0}, "highest_filled_and_lowest_empty_level_from_the_upper_vacuum_eV": {"r²SCAN+rVV10": [-5.39, -4.25], "HSE06+rVV10": [-5.62, -4.1]}, "about": "This is the lowest form that was found from starts near the plain cut. One whose atoms have hopped to other sites could be lower.", "largest_move_as_the_opening_relaxed_A": 0.35}, "free_atom_moment_muB": {"r²SCAN+rVV10": 2.0, "HSE06+rVV10": 2.0, "rev-vdW-DF2": 2.0, "RPBE": 2.0}, "energies": {"barrier_from_above_eV": {"r²SCAN+rVV10": 4.42, "HSE06+rVV10": 4.63, "rev-vdW-DF2": 4.32, "RPBE": 4.24}, "barrier_from_below_eV": {"r²SCAN+rVV10": 1.12, "HSE06+rVV10": 1.33, "rev-vdW-DF2": 1.15, "RPBE": 1.32}, "binding_energy_eV": {"r²SCAN+rVV10": 6.16, "HSE06+rVV10": 6.0, "rev-vdW-DF2": 6.0, "RPBE": 4.85}, "top_over_the_free_atom_eV": {"r²SCAN+rVV10": -1.74, "HSE06+rVV10": -1.37, "rev-vdW-DF2": -1.68, "RPBE": -0.61}, "deepest_minimum_over_the_solid_metal_eV": {"r²SCAN+rVV10": -0.05}, "top_over_the_solid_metal_eV": {"r²SCAN+rVV10": 4.37}, "deepest_minimum_over_an_adatom_on_the_perfect_sheet_eV": {"r²SCAN+rVV10": -3.47, "HSE06+rVV10": -3.42, "rev-vdW-DF2": -3.34, "RPBE": -3.11}, "top_over_an_adatom_on_the_perfect_sheet_eV": {"r²SCAN+rVV10": 0.95, "HSE06+rVV10": 1.21, "rev-vdW-DF2": 0.98, "RPBE": 1.13}}, "agreement": {"barrier_from_above": "The 4 functionals span 0.39 eV (9% of r²SCAN+rVV10's value), and agree on the sign.", "binding_energy": "The 4 functionals span 1.31 eV (21% of r²SCAN+rVV10's value), and agree on the sign.", "top_over_the_free_atom": "The 4 functionals span 1.13 eV (65% of r²SCAN+rVV10's value), and agree on the sign."}, "rates": {"about": "log₁₀ of the passages a second of an atom at the upper landing, by Arrhenius's law with an assumed, and not calculated, attempt frequency of 10¹³ per second. It leaves out getting away on the far side, and the atom's leaving by easier ways.", "at_100_C": {"r²SCAN+rVV10": -46.7, "HSE06+rVV10": -49.5, "rev-vdW-DF2": -45.3, "RPBE": -44.3, "spread_in_decades": 5.3}, "at_400_C": {"r²SCAN+rVV10": -20.1, "HSE06+rVV10": -21.7, "rev-vdW-DF2": -19.3, "RPBE": -18.7, "spread_in_decades": 2.9}}, "landing_from_above": {"height_A": 1.73, "nearest_neighbours_A": {"W": [2.57, 2.59, 2.65]}, "guest_hirshfeld_moment_muB": 0.0, "guest_bader_charge_e": -0.57, "largest_move_of_a_sheet_atom_A": 0.2, "cell_moment_muB": {"r²SCAN+rVV10": 0.0, "HSE06+rVV10": 0.0, "rev-vdW-DF2": 0.0, "RPBE": 0.0}, "highest_filled_and_lowest_empty_level_from_the_upper_vacuum_eV": {"r²SCAN+rVV10": [-5.23, -4.1], "HSE06+rVV10": [-5.48, -3.96]}}, "landing_from_below": {"height_A": -2.8, "nearest_neighbours_A": {"Se": [2.38, 2.39, 2.43], "W": [2.75]}, "guest_hirshfeld_moment_muB": 0.0, "guest_bader_charge_e": -0.15, "largest_move_of_a_sheet_atom_A": 0.26, "cell_moment_muB": {"r²SCAN+rVV10": 0.0, "HSE06+rVV10": 0.0, "rev-vdW-DF2": 0.0, "RPBE": 0.0}, "highest_filled_and_lowest_empty_level_from_the_upper_vacuum_eV": {"r²SCAN+rVV10": [-5.36, -4.23], "HSE06+rVV10": [-5.59, -4.1]}}, "top_of_the_path": {"height_A": -1.9, "nearest_neighbours_A": {"Se": [2.31, 2.34, 2.52], "W": [2.44]}, "guest_hirshfeld_moment_muB": 0.0, "guest_bader_charge_e": -0.3, "sheet_bonds_opened": ["Se–W from 2.52 to 3.89 Å", "Se–W from 2.54 to 3.25 Å"], "largest_move_of_a_sheet_atom_A": 0.92, "cell_moment_muB": {"r²SCAN+rVV10": 0.0, "HSE06+rVV10": 0.0, "rev-vdW-DF2": 0.0, "RPBE": 0.0}, "highest_filled_and_lowest_empty_level_from_the_upper_vacuum_eV": {"r²SCAN+rVV10": [-5.05, -4.63], "HSE06+rVV10": [-5.29, -4.54]}, "energy_of_bending_the_sheet_alone_eV": 4.51}, "path": {"about": "From above to below, in r²SCAN+rVV10, without the finer mesh. Energies count from the landing from above, and the images' include the smearing's entropy.", "steps": [{"minimum_eV": 0.0, "height_A": 1.73, "nearest_neighbours_A": {"W": [2.57, 2.59, 2.65]}}, {"hop": "climbed", "top_eV": 4.13, "images_height_A": [1.73, 2.4, 2.98, 3.3, 2.82, 2.22, 1.43, 1.69, 1.73], "images_eV": [0.0, 2.24, 3.5, 4.13, 3.28, 2.32, 2.06, 1.31, 0.0], "images_cell_moment_muB": [0, 0, 0, 0, 0, 0, 0, 0, 0]}, {"minimum_eV": 0.0, "height_A": 1.73, "nearest_neighbours_A": {"W": [2.57, 2.59, 2.65]}}, {"hop": "climbed", "top_eV": 4.07, "images_height_A": [1.73, 1.46, 1.17, 1.28, 1.48, 1.63, 1.07, 0.06, -0.14], "images_eV": [0.0, 2.0, 3.02, 2.67, 1.99, 1.44, 2.63, 4.07, 3.13], "images_cell_moment_muB": [0, 0, 0, 0, 0, 0, 0, 0, 0], "its_dips_relaxed": [{"minimum_eV": 0.0, "height_A": 1.73, "nearest_neighbours_A": {"W": [2.57, 2.59, 2.65]}}]}, {"minimum_eV": 3.13, "height_A": -0.14, "nearest_neighbours_A": {"Se": [2.39, 2.47, 2.51], "W": [2.48, 2.56, 2.77, 3.04]}}, {"hop": "climbed", "top_eV": 4.4, "images_height_A": [-0.14, -0.47, -0.96, -0.87, -1.0, -1.12, -1.36, -1.9, -2.8], "images_eV": [3.13, 3.47, 3.53, 3.49, 3.92, 4.17, 4.11, 4.4, 3.31], "images_cell_moment_muB": [0, 0, 0, 0, 0, 0, 0, 0, 0], "its_dips_relaxed": [{"minimum_eV": 4.1, "height_A": -1.36, "nearest_neighbours_A": {"Se": [2.33, 2.33, 2.71], "W": [2.51, 2.8, 2.82]}}]}, {"minimum_eV": 3.31, "height_A": -2.8, "nearest_neighbours_A": {"Se": [2.38, 2.39, 2.43], "W": [2.75]}}], "crosses_this_far_from_the_axis_A": 3.6, "higher_paths_tops_eV": [4.42, 4.56]}, "structures": {"about": "Cartesian positions in Å, from r²SCAN+rVV10, of the guest and of 24 of the sheet's atoms about its way.", "cell": [[14.846, 8.572, 0.0], [-14.846, 8.572, 0.0], [0.0, 0.0, 17.0]], "empty": ["W 2.30 -0.55 -0.15", "Se 3.95 -1.41 1.60", "Se 4.11 -1.41 -1.70", "Se -3.97 1.44 1.63", "Se -4.11 1.45 -1.69", "W -0.72 -0.41 -0.25", "Se 0.80 -1.45 -1.93", "W -2.35 2.32 -0.11", "Se -0.86 1.42 -1.93", "Se -2.41 4.18 1.62", "Se -2.49 4.28 -1.70", "W 0.68 2.27 -0.15", "Se 2.18 1.26 1.59", "Se 2.45 1.41 -1.73", "W -0.82 5.20 -0.03", "Se 0.75 4.13 1.60", "Se 0.83 4.26 -1.70", "W 4.04 2.34 0.04", "W 2.45 5.20 0.03", "Se 4.07 4.23 1.71", "Se 4.13 4.26 -1.60", "W 0.84 -3.19 -0.11", "Se -2.20 -1.27 1.57", "Se -2.45 -1.41 -1.76"], "landing_from_above": ["Pt -0.77 1.25 1.64", "W 2.32 -0.56 -0.12", "Se 3.98 -1.43 1.61", "Se 4.11 -1.40 -1.70", "Se -4.06 1.43 1.67", "Se -4.13 1.44 -1.68", "W -0.68 -0.57 -0.18", "Se 0.83 -1.45 -1.94", "W -2.48 2.36 -0.04", "Se -0.84 1.41 -1.73", "Se -2.44 4.23 1.67", "Se -2.49 4.28 -1.68", "W 0.81 2.36 -0.08", "Se 2.31 1.29 1.61", "Se 2.48 1.40 -1.72", "W -0.82 5.21 0.00", "Se 0.80 4.20 1.65", "Se 0.83 4.29 -1.70", "W 4.09 2.34 0.02", "W 2.46 5.22 0.02", "Se 4.09 4.25 1.69", "Se 4.13 4.27 -1.62", "W 0.84 -3.20 -0.13", "Se -2.28 -1.35 1.61", "Se -2.45 -1.42 -1.74"], "landing_from_below": ["Pt 0.91 2.46 -3.02", "W 2.31 -0.58 -0.20", "Se 3.94 -1.41 1.60", "Se 4.14 -1.46 -1.71", "Se -3.95 1.45 1.62", "Se -4.14 1.45 -1.68", "W -0.71 -0.42 -0.28", "Se 0.80 -1.48 -1.96", "W -2.34 2.33 -0.14", "Se -1.00 1.32 -2.03", "Se -2.40 4.18 1.60", "Se -2.51 4.29 -1.72", "W 0.68 2.26 -0.29", "Se 2.13 1.27 1.48", "Se 2.63 1.29 -1.85", "W -0.86 5.23 -0.06", "Se 0.74 4.08 1.49", "Se 0.83 4.50 -1.81", "W 4.06 2.34 0.01", "W 2.48 5.21 0.00", "Se 4.06 4.22 1.70", "Se 4.14 4.27 -1.63", "W 0.84 -3.20 -0.11", "Se -2.18 -1.26 1.57", "Se -2.47 -1.45 -1.75"], "top_of_the_path": ["Pt 1.27 2.43 -2.08", "W 2.39 -0.59 -0.32", "Se 3.96 -1.41 1.53", "Se 4.25 -1.60 -1.74", "Se -3.98 1.45 1.65", "Se -4.19 1.43 -1.67", "W -0.65 -0.48 -0.28", "Se 0.82 -1.51 -2.01", "W -2.44 2.42 -0.12", "Se -1.01 1.37 -2.00", "Se -2.44 4.22 1.67", "Se -2.56 4.36 -1.69", "W 0.19 2.17 0.09", "Se 2.12 1.19 1.42", "Se 3.05 0.97 -2.26", "W -0.89 5.26 -0.02", "Se 0.77 4.15 1.55", "Se 0.74 4.70 -1.88", "W 4.04 2.27 -0.17", "W 2.45 5.28 -0.07", "Se 4.01 4.16 1.56", "Se 4.14 4.30 -1.69", "W 0.85 -3.20 -0.13", "Se -2.16 -1.25 1.58", "Se -2.47 -1.43 -1.74"]}, "notes_on_the_results": {"doubts": ["The path crosses the sheet about 3.6 Å from the defect's middle, and so beside the opening."]}, "run_times": ["relaxation with r²SCAN+rVV10 in our DFT code (3 atoms): 8 s on 8 vCPUs (AMD EPYC).", "starting structures, relaxed by the learned potential PET-MAD-S 1.6 (79 atoms): 58 s on 4 vCPUs (AMD EPYC).", "r²SCAN+rVV10 relaxations in our DFT code, with searches for lower electronic states, 35 runs (79 to 80 atoms): 139 to 369 s each on 16 vCPUs (AMD EPYC).", "a search for resting places and paths, by the learned potential PET-MAD-S 1.6 (80 atoms): 1,288 s on 8 vCPUs (Intel Xeon).", "r²SCAN+rVV10 climbing elastic band in our DFT code, with a search for lower electronic states at its top, 9 runs (80 atoms): 391 to 2,013 s each on 16 vCPUs (AMD EPYC).", "single points in our DFT code, with searches for lower electronic states, by r²SCAN+rVV10, rev-vdW-DF2, RPBE, 5 runs (1 to 80 atoms): 229 to 1,403 s each on 16 vCPUs (AMD EPYC).", "HSE06+rVV10 single point in our DFT code, started from r²SCAN+rVV10's, with searches for lower electronic states (80 atoms): 67 s on one H100.", "HSE06+rVV10 single point in our DFT code, started from r²SCAN+rVV10's, with searches for lower electronic states, 4 runs (1 to 80 atoms): 45 to 77 s each on one H200.", "single points in our DFT code, with searches for lower electronic states, by r²SCAN+rVV10 (79 atoms): 434 s on 16 vCPUs (AMD EPYC).", "r²SCAN+rVV10 relaxation of the solid metal in our DFT code (1 atoms): 10 s on 8 vCPUs (AMD EPYC)."]}